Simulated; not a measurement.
{"series": "Hf0.5Zr0.5O2 with 2 X on cation sites, in a cell of 32 formula units, as a (111) film at +2% strain", "what_changes": "the element X", "about": "These values are gathered from the members' own records, and the series may have further members that aren't given here. A pair of members is compared in the methods that have both. The methods disagree on it if two put it in opposite orders, each by more than any stated margin, and it's otherwise too close to tell if one is within that margin. Signs are counted likewise. A percentage is null where the mean size is within the margin. Agreement between methods doesn't show that they're right.", "quantities": [{"quantity": "the monoclinic (P2₁/c) phase's energy over that of the polar phase in the film's named orientation, in meV per formula unit"}, {"quantity": "the tetragonal (P4₂/nmc) phase's energy over that of the polar phase in the film's named orientation, in meV per formula unit"}, {"quantity": "the best-oriented polar phase's energy over that of the polar phase in the film's named orientation, in meV per formula unit"}, {"quantity": "the polar phase's gap, in eV", "methods_and_checks": ["DFT, from structures that the learned potential PET-MAD proposed. Each semilocal functional has its own relaxations, and any other method is a single point on those of r²SCAN+rVV10. A film is a bulk cell, strained from its own composition's stress-free polar phase. The gap counts a defect's level. The nearest checks against measurements follow. The HSE06 gap, against a film of Hf0.5Zr0.5O2: 6% too high on 1 value (mark 10%). This met our marks."], "agreement": {"margin": 0.03, "all methods": {"on_each_pair's_order": {"agree": 6, "disagree": 0}}}}, {"quantity": "the barrier to uniform reversal by the tetragonal structure, in meV per formula unit"}, {"quantity": "the barrier to uniform reversal across the cation planes, in meV per formula unit"}, {"quantity": "the barrier on the lowest free path found, in meV per formula unit"}, {"quantity": "the polarisation that reverses by the tetragonal structure, in μC/cm²", "methods_and_checks": ["DFT, from structures that the learned potential PET-MAD proposed. Each semilocal functional has its own relaxations, and any other method is a single point on those of r²SCAN+rVV10. A film is a bulk cell, strained from its own composition's stress-free polar phase. The nearest checks against measurements follow, for r²SCAN+rVV10. The polarisation by the tetragonal route, against spontaneous ones inferred from Y-doped HfO2 films: 12% off on 3 values (mark 20%). This met our marks. That polarisation, against √3 times the remanent one of (111) HfO2 films with Ce, Y or Zr: 2.1 times as large on 5 values (mark 20%); the changes are 46% off; 2 of 2 go the right way. This missed our marks. A remanent value counts only the part of a film that is polar and switches."], "agreement": {"margin": 0.3, "all methods": {"on_each_pair's_order": {"agree": 4, "disagree": 2}}}}, {"quantity": "the polarisation that reverses across the cation planes, in μC/cm²", "methods_and_checks": ["DFT, from structures that the learned potential PET-MAD proposed. Each semilocal functional has its own relaxations, and any other method is a single point on those of r²SCAN+rVV10. A film is a bulk cell, strained from its own composition's stress-free polar phase. The nearest checks against measurements follow, for r²SCAN+rVV10. The polarisation by the tetragonal route, against spontaneous ones inferred from Y-doped HfO2 films: 12% off on 3 values (mark 20%). This met our marks. That polarisation, against √3 times the remanent one of (111) HfO2 films with Ce, Y or Zr: 2.1 times as large on 5 values (mark 20%); the changes are 46% off; 2 of 2 go the right way. This missed our marks. A remanent value counts only the part of a film that is polar and switches."], "agreement": {"margin": 0.3, "all methods": {"on_each_pair's_order": {"agree": 3, "disagree": 0, "too_close_to_tell": 3}}}}]}